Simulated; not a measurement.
{"formula": "Sm2SCl4", "space_group": "C2/c", "property": "surface energy and band edges", "of": {"face": "(3 1 1)", "termination": "half a plane of Cl, with half a plane of Cl at 0.61 Å and SCl at 0.92 Å beneath it as cut"}, "method": {"name": "r²SCAN on a slab, with HSE06 for the band edges that are marked so", "program": "our DFT code", "known_error": "In our tests on ten faces, ionisation energies were on average 0.4 eV off in HSE06 and 0.8 in r²SCAN, and up to 1.1 and 1.7 too low (MgO), and seven faces' affinities 0.3 and 0.4 eV off on average, and up to 0.9 and 1.2; the surface energy is untested."}, "notes": ["The cut isn't flat, but goes round some atoms.", "The cut breaks 7.7 Sm–Cl (2.77 to 2.96 Å) and 1.9 Sm–S (2.79 Å) bonds per nm², for the two new faces together.", "The band edges leave out the 4f levels of Sm, which may really lie in the gap and set the ionisation energy or the affinity.", "The slab is bare and stoichiometric. A learned potential (PET-OMat) chose its cut and starting positions, from which r²SCAN relaxed it, with its middle held. A reconstruction may have been missed.", "The remaining notes are on the crystal's structure and ground state.", "Sm is calculated as trivalent, with its 4f electrons held in the core, so their moment and levels are left out. Its PAW file is pslibrary's, regenerated with an added f projector that was set by agreement with VASP.", "Sm's empty 4f level may really lie below the conduction band, and narrow the gap.", "The gap in r²SCAN is usually too narrow, unless a real 4f level lies inside it."], "structure": {"cell": {"a": 15.259, "b": 6.429, "c": 7.032, "beta": 98.06}, "sites": [["Sm", "8f", 0.1073, 0.2072, 0.0778], ["S", "4e", 0, 0.9347, 0.25], ["Cl", "8f", 0.0885, 0.3952, 0.4245], ["Cl", "8f", 0.2202, 0.0804, 0.8198]], "relaxed_in": "r²SCAN", "starting_structure": "a measured one from the Crystallography Open Database", "slab": {"atoms": 84, "thickness_A": 19.8, "surface_cell": {"a": 9.53, "b": 11.53, "gamma": 109.3}}}, "values": {"surface_energy_J_per_m2": 0.35, "ionisation_energy_eV": 7.26, "electron_affinity_eV": 3.35, "ionisation_energy_hse06_eV": 7.71, "electron_affinity_hse06_eV": 3.12, "gap_at_face_eV": 3.91, "tensile_surface_stress_averaged_over_directions_N_per_m": 0.3, "outer_atoms_move_out_from_slab_middle_A": {"Cl": -0.21}}, "ground_state": {"method": "r²SCAN", "program": "our DFT code", "energy_above_hull_meV_per_atom": 2, "magnetic_order_without_4f_moments": "none"}, "notes_on_the_results": {"notes": ["Another cut of this face gives 0.38 J/m²."]}, "run_times": {"this_property": ["The learned potential PET-OMat, first guess at the structure, which DFT may not use (14 atoms): 10 s on 4 vCPUs (AMD EPYC).", "The learned potential PET-OMat, screening and relaxations of candidate slabs, 3 runs (at most 128 atoms): from 43 s (1 face) to 5.9 min (16 faces) on 16 vCPUs, summing to 8.1 min.", "Our DFT code, r²SCAN relaxation in a fixed cell, 8 runs (cell with vacuum): from 24 s (28 atoms, 9 k-points, 6 steps) to 69 s (84 atoms, 4 k-points, 6 steps) on 16 vCPUs (Intel Xeon), summing to 5.5 min.", "Our DFT code, r²SCAN single point, 6 runs: from 18 s (14 atoms, 48 k-points) to 52 s (28 atoms, 12 k-points, cell with vacuum) on 4 vCPUs (Intel Xeon), summing to 3.1 min.", "Our DFT code, r²SCAN single point, 9 runs (cell with vacuum): from 12 s (56 atoms, 4 k-points) to 2.5 min (84 atoms, 6 k-points) on 16 vCPUs, summing to 5.0 min.", "Our DFT code, r²SCAN single point with band energies, 4 runs (cell with vacuum): from 32 s (42 atoms, 9 k-points, bands at 20 k-points) to 2.2 min (84 atoms, 6 k-points, bands at 14 k-points) on 16 vCPUs (Intel Xeon), summing to 5.3 min.", "Our DFT code, r²SCAN single point with band energies, 2 runs (14 atoms, bands at 1 k-point): 15 s (18 k-points) and 19 s (30 k-points) on 4 vCPUs (Intel Xeon).", "Our DFT code, HSE06 single point with band energies (14 atoms, 18 k-points, bands at 6 k-points): 2.9 min on 16 vCPUs (Intel Xeon).", "Our DFT code, HSE06 single point, 2 runs (28 atoms, 4 k-points, cell with vacuum): 5.8 to 7.7 min each on 16 vCPUs (Intel Xeon).", "Our DFT code, HSE06 single point, 2 runs (56 atoms, 4 k-points, cell with vacuum): 34 to 44 min each on 32 vCPUs (Intel Xeon).", "Together these used 53 vCPU-hours.", "These runs were for 4 cuts of its faces together."]}}